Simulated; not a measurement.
{"formula": "Fr5PaO5", "space_group": "C2/m", "property": "band gap", "method": {"name": "HSE06, without phonons or spin–orbit coupling, but for the values that name the coupling", "program": "dft", "known_error": "In our three tests on gaps that end in an empty f level, HSE06 without spin–orbit coupling lay 0 to 1.1 eV above the measured optical gap."}, "notes": ["The change that spin–orbit coupling makes to the gap is from HSE06 made self-consistent with it.", "Coordinates of k are in the reciprocal axes of the conventional cell.", "The remaining notes are on the crystal's structure and ground state.", "Nearly all the compounds of Fr from which the hull is built are copies of like elements' compounds, so a missing competing phase is likelier than usual.", "Few compounds of Pa have been made, so a missing competing phase is likelier than usual."], "values": {"band_gap_eV": 2.29, "gap_type": "indirect", "valence_top_at": "zone-boundary point k = (1, 0, 0)", "conduction_bottom_at": "Γ", "least_direct_gap_eV": 2.38, "least_direct_gap_at": "Γ", "band_gap_with_spin_orbit_eV": 2.15, "least_direct_gap_with_spin_orbit_eV": 2.22}, "structure": {"cell": {"a": 13.644, "b": 5.449, "c": 8.295, "beta": 109.93}, "sites": [["Fr", "2a", 0, 0, 0], ["Fr", "4i", 0.3209, 0, 0.1865], ["Fr", "4i", 0.3329, 0, 0.6741], ["Pa", "2c", 0, 0, 0.5], ["O", "2d", 0, 0.5, 0.5], ["O", "4i", 0.1088, 0, 0.7497], ["O", "4i", 0.1225, 0, 0.3971]], "relaxed_in": "r²SCAN+rVV10", "starting_structure": "a guess, made by putting other elements into another crystal's structure, with its cell estimated from like compounds, by learned potentials and a fit to DFT's volumes"}, "ground_state": {"method": "r²SCAN+rVV10", "program": "dft", "energy_above_hull_meV_per_atom": 0, "band_gap_eV": 1.42, "band_gap_with_spin_orbit_eV": 1.31, "magnetic_order": "none"}, "run_times": {"this_property": ["HSE06 single point with band energies (11 atoms, 50 k-points, bands at 4 k-points): 8.8 min on 32 vCPUs (Intel Xeon).", "HSE06 single point with band energies (11 atoms, 15 k-points, bands at 1 k-point): 65 s on 16 vCPUs (AMD EPYC).", "HSE06+SOC single point with band energies (11 atoms, 15 k-points, bands at 1 k-point): 9.9 min on 32 vCPUs (Intel Xeon).", "Together these used 10 vCPU-hours."]}}